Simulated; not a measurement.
{"formula": "C22H22CoN8O6S2", "space_group": "P-1", "property": "band gap", "method": {"name": "HSE06, without phonons or spin–orbit coupling", "program": "dft", "known_error": "In our tests on 44 magnetic insulators of 3d metals, HSE06 missed the measured gap, mostly an edge of absorption, by 0.7 eV on average, and was usually too wide."}, "notes": ["The least direct gap is taken within one spin.", "Excitations within a partly filled d shell can absorb light far below this gap.", "Coordinates of k are in the reciprocal axes of the conventional cell.", "The remaining notes are on the crystal's structure and ground state.", "r²SCAN+rVV10 can choose the wrong magnetic order, or give one to a crystal that really has none."], "caution": "The crystal's structure or ground state is in some doubt; see the notes after the results.", "structure": {"cell": {"a": 7.833, "b": 9.587, "c": 9.88, "alpha": 59.88, "beta": 85.89, "gamma": 75.34}, "sites": [["Co", "1a", 0, 0, 0], ["C", "2i", 0.16, 0.174, 0.6856], ["C", "2i", 0.1366, 0.9377, 0.7236], ["C", "2i", 0.1793, 0.2522, 0.008], ["C", "2i", 0.1877, 0.0209, 0.5742], ["C", "2i", 0.2458, 0.609, 0.6227], ["C", "2i", 0.2577, 0.5947, 0.4909], ["C", "2i", 0.3297, 0.9994, 0.1583], ["C", "2i", 0.4116, 0.1007, 0.1746], ["C", "2i", 0.397, 0.5554, 0.7216], ["C", "2i", 0.4224, 0.5282, 0.4498], ["C", "2i", 0.4419, 0.5141, 0.3124], ["O", "2i", 0.1426, 0.4684, 0.2694], ["O", "2i", 0.171, 0.7528, 0.1407], ["O", "2i", 0.3253, 0.5669, 0.0463], ["N", "2i", 0.1189, 0.0347, 0.7917], ["N", "2i", 0.1842, 0.0953, 0.0538], ["N", "2i", 0.2026, 0.1704, 0.5527], ["N", "2i", 0.3144, 0.2599, 0.0785], ["H", "2i", 0.0825, 0.361, 0.9251], ["H", "2i", 0.1577, 0.2788, 0.7001], ["H", "2i", 0.1126, 0.8154, 0.7875], ["H", "2i", 0.1183, 0.6595, 0.6523], ["H", "2i", 0.1404, 0.6358, 0.4163], ["H", "2i", 0.2161, 0.2713, 0.448], ["H", "2i", 0.2135, 0.989, 0.4832], ["H", "2i", 0.3356, 0.3669, 0.0656], ["H", "2i", 0.3653, 0.8658, 0.2125], ["H", "2i", 0.3873, 0.5677, 0.8251], ["H", "2i", 0.4712, 0.9244, 0.7579], ["S", "2i", 0.2565, 0.5812, 0.1811]], "relaxed_in": "r²SCAN+rVV10", "starting_structure": "a measured one from the Crystallography Open Database"}, "values": {"band_gap_eV": 3.58, "gap_type": "indirect, but nearly direct", "valence_top_at": "zone-boundary point k = (0.5, 0, 0)", "conduction_bottom_at": "zone-boundary point k = (0, 0, 0.5)", "least_direct_gap_eV": 3.6, "least_direct_gap_at": "zone-boundary point k = (0, 0, 0.5)"}, "ground_state": {"method": "r²SCAN+rVV10", "program": "dft", "energy_above_hull_meV_per_atom": 222, "band_gap_eV": 1.74, "magnetic_order": "ferromagnetic", "kind_of_order_is_decided_in_this_method": false}, "notes_on_the_results": {"notes": ["Both edges belong to the majority spin.", "The remaining notes are on the crystal's structure and ground state.", "The magnetic order is undecided, since the lowest states are too close to rank with confidence. The spins lie 7.8 Å or more apart and hardly couple, so they would be paramagnetic at all but the lowest temperatures."]}, "run_times": {"this_property": ["HSE06 single point with band energies (61 atoms, 18 k-points, bands at 6 k-points, spin-polarised): 1.8 min on 32 vCPUs (AMD EPYC)."]}}